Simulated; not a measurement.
{"formula": "Ag3AlF6", "space_group": "Fm-3m", "property": "relaxed structure and formation energy", "method": {"name": "r²SCAN", "program": "dft", "known_error": "On oxides and halides in our tests, it missed measured formation enthalpies by 0.07 eV per atom and volumes by 1% on average. Its competing phases and elements may have used any of our builds. Put on one zero, their energies agreed within 0.13 meV per atom in nine of ten, but about one magnetic run in fifty ended in another state."}, "notes": ["A learned potential took the relaxation's first steps, and DFT finished it. No distortion of lower symmetry was looked for, except any that an order of spins or orbitals brings, so the crystal may be unstable against one.", "The hull is built from a list of measured and predicted phases of these elements, in the same method. Most of those were relaxed by a learned potential and then loosely by DFT, which in a few left the potential's cell as it was.", "In our tests the cohesive energies of 22 transition metals missed by 0.4 eV per atom on average, and a compound carries its elements' errors in proportion.", "A label such as Ag1 counts that element's sites, in the structure's order.", "The formation energy is relative to fcc Ag, fcc Al and F₂ molecules.", "The relaxed crystal is itself among the listed phases, one from the Materials Project.", "r²SCAN puts Cu's and Ag's filled d levels too high, so such a compound's gap is typically 1 to 2 eV too narrow, and can close."], "caution": "Some of these results are doubtful; see the notes after them.", "values": {"formation_energy_eV_per_atom": -2.172, "energy_above_hull_meV_per_atom": 96, "cohesive_energy_eV_per_atom": 3.92, "band_gap_eV": 0.49, "gap_is_direct": true, "least_direct_gap_eV": 0.49, "density_g_per_cm3": 5.57, "volume_Å3_per_atom": 13.85, "magnetic_order": "none", "dimensions_of_bonding": 3, "is_polar": false, "nearest_neighbours_Å": {"Al–F": 1.79, "Ag–F": 2.32}, "neighbours": {"Ag1": "6 F at 2.32 Å [AgF₆ octahedron]", "Ag2": "12 F at 2.92 Å [AgF₁₂ cuboctahedron]", "Al": "6 F at 1.79 Å [AlF₆ octahedron]", "F": "1 Al at 1.79 Å and 5 Ag (1 at 2.32 and 4 at 2.92 Å)"}, "shortest_distances_of_other_pairs_Å": {"Ag–Ag": 3.56, "Ag–Al": 3.56}, "lowest_mixture_of_other_formulas": [{"formula": "Ag2AlF5", "space_group": "Immm", "share_of_atoms": 0.8, "formation_energy_eV_per_atom": -2.545, "structure_is_from": "Alexandria"}, {"formula": "AgF", "space_group": "P6_3/mmc", "share_of_atoms": 0.2, "formation_energy_eV_per_atom": -1.159, "structure_is_from": "our own calculations"}], "energy_above_that_mixture_meV_per_atom": 96}, "structure": {"cell": {"a": 8.214}, "sites": [["Ag", "4a", 0, 0, 0], ["Ag", "8c", 0.25, 0.25, 0.25], ["Al", "4b", 0.5, 0.5, 0.5], ["F", "24e", 0.2821, 0, 0]], "relaxed_in": "r²SCAN", "before_relaxation": {"source": "a calculated one from the Open Quantum Materials Database", "space_group": "Fm-3m", "cell": {"a": 8.152}, "sites": [["Ag", "4a", 0, 0, 0], ["Ag", "8c", 0.25, 0.25, 0.25], ["Al", "4b", 0.5, 0.5, 0.5], ["F", "24e", 0.2804, 0, 0]]}}, "notes_on_the_results": {"notes": ["With a gap as narrow as this crystal's, r²SCAN can put the wrong valley lowest, as it does in Ge.", "Through its 6 F, Ag1 shares faces with 8 Ag, and corners with 6 Al. Through its 12 F, Ag2 shares faces with 10 Ag and 4 Al, and corners with 12 Ag. Through its 6 F, Al shares faces with 8 Ag, and corners with 6 Ag.", "Another structure of this formula, one from OQMD in space group C2/m, lies 96 meV per atom below the crystal. That structure has a formation energy of −2.267 eV per atom and 12.9 Å³ per atom, and is listed with 10 atoms in its primitive cell. On its own mesh of k-points, that structure's gap is 1.8 eV in r²SCAN.", "The AgF in the mixture lies 20 meV per atom below a measured form, which is in space group Fm-3m (COD 9008598).", "No lower state came from starting with parallel or opposed spins.", "The band gap is direct, at Γ. The valence bands are as high at X, to within 0.01 eV."]}, "run_times": {"relaxation_and_ground_state": ["The learned potential PET-MAD, first guess at the structure, which DFT may not use (10 atoms): 12 s on 4 vCPUs (Intel Xeon).", "r²SCAN single point, 4 runs (10 atoms): from 3 s (5×5×5 k-mesh, light settings) to 7 s (8×8×8 k-mesh) on 4 vCPUs (Intel Xeon), summing to 20 s.", "r²SCAN relaxation, 2 runs (10 atoms): 6 s (7×7×7 k-mesh, 2 steps) and 9 s (5×5×5 k-mesh, 5 steps) on 4 vCPUs (Intel Xeon).", "r²SCAN single point with band energies, 2 runs (10 atoms, 6×6×6 k-mesh): 6 s (bands at 11 k-points) and 12 s (bands at 48 k-points) on 4 vCPUs (Intel Xeon).", "Together these used 4.3 vCPU-minutes."]}}